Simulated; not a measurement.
{"formula": "Y4Au3Ge", "space_group": "Pmm2", "property": "relaxed structure and formation energy", "method": {"name": "r²SCAN", "program": "our DFT code", "known_error": "On alloys and other crystals with few anions or none in our tests, it missed measured formation enthalpies by 0.05 eV per atom and volumes by 1.5% on average. Its competing phases and elements may have used any of our builds. Put on one zero, their energies agreed within 0.13 meV per atom in nine of ten, but about one magnetic run in fifty ended in another state."}, "notes": ["A learned potential took the relaxation's first steps, and DFT finished it. No distortion of lower symmetry was looked for, except any that an order of spins or orbitals brings, so the crystal may be unstable against one.", "The values with spin–orbit coupling rest on a further run, with no atom moved. All the others leave it out. In our tests on six compounds, our DFT code and VASP differed by 0.01 eV per atom on average in the coupling's effect on the formation energy.", "The hull is built from a list of measured and predicted phases of these elements, in the same method. Most of those were relaxed by a learned potential and then loosely by DFT, which in a few left the potential's cell as it was.", "In our tests the cohesive energies of 22 transition metals missed by 0.4 eV per atom on average, and a compound carries its elements' errors in proportion.", "The states at the Fermi level are averaged over about 0.1 eV.", "A label such as Y1 counts that element's sites, in the structure's order.", "The formation energy is relative to hcp Y (ferromagnetic in r²SCAN, unlike the real metal; the moments lower that metal by about 40 meV per Y atom), fcc Au and diamond Ge.", "Our list of phases has no other structure of this formula, so none was compared."], "values": {"formation_energy_eV_per_atom": -0.951, "energy_above_hull_meV_per_atom": 22, "cohesive_energy_eV_per_atom": 4.78, "band_gap_eV": 0.0, "states_at_fermi_level_per_eV_per_atom": 0.55, "unenhanced_sommerfeld_coefficient_mJ_per_K2_per_mol_of_atoms": 1.31, "density_g_per_cm3": 8.88, "volume_Å3_per_atom": 23.81, "magnetic_order": "none", "formation_energy_with_spin_orbit_eV_per_atom": -0.985, "band_gap_with_spin_orbit_eV": 0.0, "states_at_fermi_level_with_spin_orbit_per_eV_per_atom": 0.57, "dimensions_of_bonding": 3, "is_polar": true, "nearest_neighbours_Å": {"Au–Ge": 2.88, "Au–Au": 2.96, "Y–Au": 3.0, "Y–Ge": 3.0}, "neighbours": {"Y1": "4 Ge at 3.00 Å and 3 Au (1 at 3.01 and 2 at 3.13 Å)", "Y2": "5 Au (4 at 3.01 and 1 at 3.02 Å) and 2 Ge at 3.14 Å", "Y3": "7 Au (4 at 3.00, 1 at 3.04 and 2 at 3.22 Å)", "Y4": "6 Au (4 at 3.00 and 2 at 3.20 Å) and 1 Ge at 3.04 Å", "Au1 and Au2": "2 Au at 2.96 Å and 7 Y at 3.00 to 3.22 Å", "Au3": "2 Ge at 2.88 Å and 7 Y (4 at 3.01, 1 at 3.04 and 2 at 3.13 Å)", "Ge": "2 Au at 2.88 Å and 7 Y (4 at 3.00, 1 at 3.04 and 2 at 3.14 Å)"}, "shortest_distances_of_other_pairs_Å": {"Y–Y": 3.74, "Ge–Ge": 3.92}, "lowest_mixture_of_other_formulas": [{"formula": "YAu", "space_group": "Cmcm", "share_of_atoms": 0.5, "formation_energy_eV_per_atom": -0.957, "structure_is_from": "the Materials Project"}, {"formula": "Y2AuGe", "space_group": "Amm2", "share_of_atoms": 0.5, "formation_energy_eV_per_atom": -0.99, "structure_is_from": "OQMD"}], "energy_above_that_mixture_meV_per_atom": 22}, "structure": {"cell": {"a": 3.921, "b": 4.404, "c": 11.031}, "sites": [["Y", "1a", 0, 0, 0], ["Y", "1b", 0, 0.5, 0.2743], ["Y", "1c", 0.5, 0, 0.4964], ["Y", "1d", 0.5, 0.5, 0.7767], ["Au", "1a", 0, 0, 0.7274], ["Au", "1b", 0, 0.5, 0.5479], ["Au", "1c", 0.5, 0, 0.2208], ["Ge", "1d", 0.5, 0.5, 0.052]], "relaxed_in": "r²SCAN", "before_relaxation": {"source": "a calculated one from the Alexandria database", "space_group": "Pmm2", "cell": {"a": 3.908, "b": 4.505, "c": 11.005}, "sites": [["Y", "1a", 0, 0, 0], ["Y", "1b", 0, 0.5, 0.2768], ["Y", "1c", 0.5, 0, 0.4985], ["Y", "1d", 0.5, 0.5, 0.7781], ["Au", "1a", 0, 0, 0.7269], ["Au", "1b", 0, 0.5, 0.5499], ["Au", "1c", 0.5, 0, 0.2231], ["Ge", "1d", 0.5, 0.5, 0.0512]]}}, "notes_on_the_results": {"notes": ["The relaxed crystal is itself among the listed phases, one from Alexandria.", "No lower state came from starting with parallel or opposed spins."]}, "run_times": {"relaxation_and_ground_state": ["The learned potential PET-MAD, first guess at the structure, which DFT may not use (8 atoms): 15 s on 4 vCPUs (AMD EPYC).", "Our DFT code, r²SCAN single point, 10 runs (8 atoms): from 9 s (192 k-points, light settings) to 39 s (168 k-points, spin-polarised, light settings) on 4 vCPUs (AMD EPYC), summing to 4.3 min.", "Our DFT code, r²SCAN single point, 2 runs (16 atoms, 96 k-points, spin-polarised, light settings): 25 to 35 s each on 16 vCPUs (AMD EPYC).", "Our DFT code, r²SCAN relaxation (8 atoms, 210 k-points, 5 steps): 13 s on 16 vCPUs (AMD EPYC).", "Our DFT code, r²SCAN single point with band energies (8 atoms, 240 k-points, bands at 216 k-points): 11 s on 16 vCPUs (AMD EPYC).", "Our DFT code, r²SCAN single point with density of states (8 atoms, 120 k-points, 960-point k-mesh for the density of states): 13 s on 16 vCPUs (AMD EPYC).", "Our DFT code, r²SCAN+SOC single point with density of states (8 atoms, 120 k-points, 960-point k-mesh for the density of states): 34 s on 16 vCPUs (AMD EPYC).", "Together these used 53 vCPU-minutes."]}}